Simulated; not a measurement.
{"formula": "Bi3GeS6", "space_group": "Cmc2_1", "property": "surface energy and work function", "of": {"face": "(0 1 0)", "terminations": ["Bi (out of 3 Bi), with 2 S at 0.97 Å beneath it as cut", "S, with 2 Bi (out of 3 Bi) at 0.72 Å and Ge at 2.11 Å beneath it as cut"]}, "method": {"name": "r²SCAN+rVV10 on a slab", "program": "dft", "known_error": "In our r²SCAN tests, work functions were 0.2 eV too low on average and up to 0.7 (37 faces of 16 crystals), and five elements' mean surface energies within 21% of measurement; compounds' are untested."}, "notes": ["The surface stress is rough: in our test on one face of a metal, it went from 0.8 to 1.9 N/m with the mesh and the thickness.", "The cut isn't flat, but goes round some atoms.", "The cut breaks 15.1 Bi–S (2.72 to 3.15 Å) bonds per nm², for the two new faces together.", "The slab's two sides differ, so its energy and stress are their means, and any pair of numbers is in the order of the terminations.", "The slab is bare and stoichiometric. A learned potential (PET-OMat) chose its cut and starting positions, from which r²SCAN+rVV10 relaxed it, with its middle held. A reconstruction may have been missed, and no other thickness was tried.", "The values leave out spin–orbit coupling."], "caution": "Some of these results are doubtful; see the notes after them.", "values": {"mean_surface_energy_J_per_m2": 0.39, "work_function_eV": [4.06, 3.9], "mean_tensile_surface_stress_averaged_over_directions_N_per_m": 0.3, "outer_atoms_move_out_from_slab_middle_A": [{"Bi": -0.27}, {"S": 0.24}]}, "structure": {"cell": {"a": 11.039, "b": 13.769, "c": 6.585}, "sites": [["Bi", "4a", 0, 0.0979, 0], ["Bi", "8b", 0.1899, 0.4015, 0.0933], ["Ge", "4a", 0, 0.3005, 0.626], ["S", "4a", 0, 0.279, 0.2929], ["S", "4a", 0, 0.4538, 0.7447], ["S", "8b", 0.1603, 0.0275, 0.3008], ["S", "8b", 0.1632, 0.2348, 0.7847]], "relaxed_in": "r²SCAN+rVV10", "starting_structure": "a calculated one from the Alexandria database", "slab": {"atoms": 40, "thickness_A": 13.8, "surface_cell": {"a": 6.58, "b": 11.04, "gamma": 90.0}}}, "ground_state": {"method": "r²SCAN+rVV10", "program": "dft", "energy_above_hull_meV_per_atom": 100, "magnetic_order": "none"}, "notes_on_the_results": {"notes": ["Relaxing moves S atoms by up to 1.3 Å, so the values are of a face that has rearranged, and may no longer end as it was cut.", "The atoms of so soft a crystal can stay where the learned potential left them, with forces under the limit, so the outer atoms' moves are unsure.", "Another cut of this face gives 0.27 J/m², as the mean of its two sides.", "The remaining notes are on the crystal's structure and ground state.", "Spin–orbit coupling takes the ground state's density of states at the Fermi level from 0.42 to 0.27 per eV per atom."]}, "run_times": {"this_property": ["The learned potential PET-OMat, first guess at the structure, which DFT may not use (20 atoms): 10 s on 4 vCPUs (Intel Xeon).", "The learned potential PET-OMat, screening and relaxations of candidate slabs, 3 runs (at most 112 atoms): from 69 s (1 face) to 5.2 min (13 faces) on 16 vCPUs, summing to 9.8 min.", "r²SCAN+rVV10 relaxation in a fixed cell (60 atoms, 18 k-points, cell with vacuum, 13 steps): 3.6 min on 16 vCPUs (Intel Xeon 6975P-C).", "r²SCAN+rVV10 single point (60 atoms, 36 k-points, cell with vacuum): 2.5 min on 16 vCPUs (AMD EPYC).", "r²SCAN+rVV10 single point (20 atoms, 576 k-points): 2.5 min on 4 vCPUs (AMD EPYC 9R45).", "r²SCAN+rVV10 relaxation in a fixed cell, 4 runs (40 atoms, cell with vacuum): from 96 s (24 k-points, 9 steps) to 2.7 min (30 k-points, 17 steps) on 16 vCPUs (AMD EPYC), summing to 8.5 min.", "r²SCAN+rVV10 single point, 6 runs: from 37 s (20 atoms, 450 k-points) to 62 s (40 atoms, 45 k-points, cell with vacuum) on 16 vCPUs (AMD EPYC), summing to 5.5 min.", "r²SCAN+rVV10 single point with band energies, 2 runs (40 atoms, cell with vacuum): 70 s (45 k-points, bands at 14 k-points) and 85 s (63 k-points, bands at 16 k-points) on 16 vCPUs (AMD EPYC).", "Together these used 8.9 vCPU-hours.", "These runs were for 5 cuts of its faces together."]}}